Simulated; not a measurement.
{"formula": "Cs2Hg3I8", "space_group": "Cm", "property": "orbital make-up of the electronic states", "method": {"name": "r²SCAN+rVV10, with Löwdin's projections of the states", "program": "our DFT code", "known_error": "In our tests on 61 crystals, our DFT code and VASP agreed within 0.05 eV on a centre and 1 point on a share nine times in ten, but another choice of orbitals often changes a share by 10 to 60% of itself, and typically moves a centre by 0.1 eV, or by 0.3 for an early metal's d and 0.7 for a metal's p."}, "notes": ["Our DFT code projects the states on free atoms' orbitals, made orthogonal by Löwdin's method, and our own script averages over energy, so counts and shares are approximate.", "A shell's centre is the mean energy of the middle 80% of its filled states, over all its element's atoms, and its marks are the means around their 10% and 90% points. Its count includes its share of the bonds, so a formally empty shell has one too.", "Energies are from the valence-band top, and states are counted down to −17 eV. A shell may have gaps between its marks, so its centre is a mean and needn't be a level. Weight in a distant band can pull a mark far out, and the centre too.", "The shares of the highest filled and the lowest empty state are means over any states that are degenerate with them. Those within 0.3 eV can differ, since a flatter band nearby can outweigh that state.", "The empty d shell of Cs isn't projected on, so the other atoms' shares take in part of that weight.", "These states are calculated without spin–orbit coupling, which would split Cs 5p, Hg 5d and I 5p.", "The remaining notes are on the crystal's structure and ground state.", "The gap of a halide in r²SCAN+rVV10 is typically 25 to 35% too narrow, by our tests.", "With spin–orbit coupling a gap in r²SCAN+rVV10 is usually too narrow, so it needn't be nearer the real one than the gap without."], "caution": "Some of these results are doubtful; see the notes after them.", "values": {"filled_shells": {"Cs 5p": {"electrons_per_atom": 6.0, "centre_eV": -7.37, "lower_mark_eV": -7.4, "upper_mark_eV": -7.3}, "Hg 5d": {"electrons_per_atom": 10.0, "centre_eV": -6.12, "lower_mark_eV": -6.3, "upper_mark_eV": -5.3}, "I 5p": {"electrons_per_atom": 5.5, "centre_eV": -1.28, "lower_mark_eV": -3.5, "upper_mark_eV": -0.4}}, "shares_within_0.3_eV_of_the_valence_band_top_percent": {"I 5p": 95, "Hg 5d": 3, "the rest": 2}, "shares_within_0.3_eV_of_the_conduction_band_bottom_percent": {"I 5p": 42, "the rest": 58}, "shares_of_the_highest_filled_state_percent": {"I 5p": 95, "Hg 5d": 4, "the rest": 1}, "shares_of_the_lowest_empty_state_percent": {"I 5p": 38, "the rest": 62}}, "structure": {"cell": {"a": 7.37, "b": 21.858, "c": 7.665, "beta": 110.16}, "sites": [["Cs", "4b", 0, 0.1309, 0], ["Hg", "2a", 0.2257, 0, 0.5516], ["Hg", "4b", 0.3784, 0.1942, 0.6405], ["I", "2a", 0.3204, 0, 0.9272], ["I", "2a", 0.8759, 0, 0.2753], ["I", "4b", 0.0101, 0.3067, 1.0202], ["I", "4b", 0.4606, 0.3086, 0.4961], ["I", "4b", 0.4777, 0.0943, 0.4646]], "relaxed_in": "r²SCAN+rVV10", "starting_structure": "a calculated one from the Materials Project"}, "ground_state": {"method": "r²SCAN+rVV10", "program": "our DFT code", "energy_above_hull_meV_per_atom": 0, "magnetic_order": "none"}, "notes_on_the_results": {"notes": ["The highest energy at which Cs 5p holds most of the states is −7.26 eV, and the next band begins 0.85 eV above that.", "The rest of the states lies in shells that aren't named, such as most elements' outer s, or in no orbital, as between the atoms. At the conduction-band bottom it is so large that the named shells are a poor description. Most metals' empty p shells aren't projected on, so their neighbours' counts and shares take in part of that weight."]}, "run_times": {"this_property": ["Our DFT code, r²SCAN+rVV10 single point with density of states (13 atoms, 4×4×4 k-mesh, 648-point k-mesh for the density of states): 3.6 min on 16 vCPUs (AMD EPYC)."]}}